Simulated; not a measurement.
{"formula": "Ba4P", "space_group": "Cm", "property": "relaxed structure and formation energy", "method": {"name": "r²SCAN+rVV10", "program": "dft", "known_error": "On crystals of molecules or chains in our tests, it missed measured formation enthalpies by 0.07 eV per atom and volumes by 3% on average. Its competing phases and elements may have used any of our builds. Put on one zero, their energies agreed within 0.13 meV per atom in nine of ten, but about one magnetic run in fifty ended in another state."}, "notes": ["A learned potential took the relaxation's first steps, and DFT finished it. No distortion of lower symmetry was looked for, except any that an order of spins or orbitals brings, so the crystal may be unstable against one.", "The hull is built from a list of measured and predicted phases of these elements, in the same method. Most of those were relaxed by a learned potential and then loosely by DFT, which in a few left the potential's cell as it was.", "The states at the Fermi level are averaged over about 0.1 eV.", "A label such as Ba1 counts that element's sites, in the structure's order.", "The crystal's structure is within 0.1 Å of space group C2/m.", "The formation energy is relative to bcc Ba and black P (measured enthalpies usually start from red P or else from white P, which lies higher)."], "caution": "Some of these results are doubtful; see the notes after them.", "values": {"formation_energy_eV_per_atom": -0.597, "energy_above_hull_meV_per_atom": 38, "cohesive_energy_eV_per_atom": 3.09, "band_gap_eV": 0.0, "states_at_fermi_level_per_eV_per_atom": 0.58, "unenhanced_sommerfeld_coefficient_mJ_per_K2_per_mol_of_atoms": 1.36, "density_g_per_cm3": 3.95, "volume_Å3_per_atom": 48.84, "magnetic_order": "ferromagnetic", "kind_of_order_is_decided_in_this_method": false, "net_moment_μB_per_formula_unit": 0.59, "dimensions_of_bonding": 1, "is_polar": false, "nearest_neighbours_Å": {"Ba–P": 3.25}, "neighbours": {"Ba1": "2 P at 3.26 Å (78° apart)", "Ba2": "2 P at 3.25 Å (78° apart)", "Ba3": "2 P at 3.30 Å (76° apart)", "Ba4": "2 P at 3.30 Å (76° apart)", "P": "8 Ba (2 at 3.25, 2 at 3.26 and 4 at 3.30 Å) [PBa₈ cube]"}, "shortest_distances_of_other_pairs_Å": {"Ba–Ba": 3.62}, "lowest_mixture_of_other_formulas": [{"formula": "Ba5P3", "space_group": "P6_3/mcm", "share_of_atoms": 0.533, "formation_energy_eV_per_atom": -1.191, "structure_is_by_analogy": true}, {"formula": "Ba", "share_of_atoms": 0.467}], "energy_above_that_mixture_meV_per_atom": 38}, "structure": {"cell": {"a": 15.744, "b": 4.078, "c": 9.538, "beta": 127.09}, "sites": [["Ba", "2a", 0, 0, 0], ["Ba", "2a", 0.0369, 0, 0.5664], ["Ba", "2a", 0.2237, 0, 0.4626], ["Ba", "2a", 0.8116, 0, 0.0997], ["P", "2a", 0.5178, 0, 0.283]], "relaxed_in": "r²SCAN+rVV10", "before_relaxation": {"source": "a calculated one from the Alexandria database", "space_group": "I4/m", "cell": {"a": 10.958, "c": 4.142}, "sites": [["Ba", "8h", 0.2678, 0.4498, 0], ["P", "2a", 0, 0, 0]]}}, "notes_on_the_results": {"notes": ["Its moments are too faint for the states to be ranked, so the kind of order isn't decided.", "The crystal's relaxation moved far from the starting structure.", "The crystal's relaxation began in space group I4/m with 5 atoms in the primitive cell, and didn't keep that symmetry.", "The strongest bonds, judged by their lengths, form chains, and the shortest contact between those is Ba–Ba at 4.51 Å.", "Another structure of this formula, one from Alexandria in space group Fdd2, lies 5 meV per atom above the crystal, which counts as a tie, and its volume is about 10% larger.", "DFT often gives a metal weak moments that the real one lacks, so this one's may not be real.", "The Ba–Ba contact of 4.51 Å isn't counted as a bond, but is at most 5% longer than the bonds in Ba metal, so the crystal's bonding may well be three-dimensional after all."]}, "run_times": {"relaxation_and_ground_state": ["The learned potential PET-MAD, first guess at the structure, which DFT may not use (5 atoms): 14 s on 4 vCPUs (Intel Xeon).", "r²SCAN+rVV10 single point, 7 runs (5 atoms): from 6 s (160 k-points, light settings) to 15 s (48 k-points, spin-polarised) on 4 vCPUs (Intel Xeon), summing to 79 s.", "r²SCAN+rVV10 single point, 10 runs (spin-polarised, light settings): from 10 s (10 atoms, 80 k-points) to 44 s (10 atoms, 96 k-points) on 16 vCPUs (Intel Xeon), summing to 3.8 min.", "r²SCAN+rVV10 relaxation, 3 runs (5 atoms): from 9 s (375 k-points, 3 steps) to 8.4 min (375 k-points, spin-polarised, 12 steps) on 16 vCPUs (Intel Xeon), summing to 8.8 min.", "r²SCAN+rVV10 single point with band energies (5 atoms, 375 k-points, bands at 268 k-points, spin-polarised): 88 s on 16 vCPUs (Intel Xeon).", "Together these used 3.9 vCPU-hours."]}}